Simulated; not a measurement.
{"formula": "NaF", "space_group": "Fm-3m", "property": "a first look at the mean thermal expansion and, from orthorhombic up, each axis's", "method": {"name": "quasi-harmonic phonons in a learned potential, starting from the crystal as relaxed in r²SCAN", "program": "the learned potential PET-MAD", "settings": {"potential": "PET-MAD"}, "run_in": "PET-MAD", "by_quantity": ["bulk modulus: PET-MAD, Reuss's bound at 300 K, on a structure that the potential relaxed and DFT didn't", "Grüneisen parameter, linear thermal expansion: PET-MAD, quasi-harmonic to first order, on a structure that the potential relaxed and DFT didn't, at 300 K", "heat capacity: PET-MAD, quasi-harmonic to first order, at constant pressure, on a structure that the potential relaxed and DFT didn't, at 300 K"], "in_general": "The potential, not DFT, relaxes the crystal, whose phonons are calculated with it pulled and pushed. Grüneisen's relation gives the expansion, at the volume of 0 K. A potential's phonons can change erratically with strain. Which axis expands most is often wrong. The potential gives the forces and stresses. Our own scripts relax the crystal and take its compliance and force constants by finite differences, phonopy interpolates those, and the scripts sum over the modes.", "caveats": ["This first-order formula was chosen here over the full quasi-harmonic one because it matched measured expansions better, and this crystal may have been among those compared."]}, "structure": {"cell": {"a": 4.594}, "sites": [["Na", "4a", 0, 0, 0], ["F", "4b", 0.5, 0.5, 0.5]], "relaxed_in": "r²SCAN", "starting_structure": "a measured one from the Crystallography Open Database"}, "values": {"mean_linear_thermal_expansion_at_300_K_by_a_learned_potential_in_10⁻⁶/K": 32.2, "mean_linear_thermal_expansion_from_300_to_1000_K_by_a_learned_potential_in_10⁻⁶/K": null, "mean_Grüneisen_parameter_at_300_K_by_a_learned_potential": 1.59, "thermal_pressure_coefficient_at_300_K_by_a_learned_potential_in_MPa/K": 4.8, "Reuss_bulk_modulus_at_300_K_by_a_learned_potential_in_GPa": "45.7 (and 53.5 at 0 K without vibrations)", "heat_capacity_at_constant_pressure_at_300_K_by_a_learned_potential_in_J/(K·mol_of_atoms)": 23.5, "thermal_expansion_along_a_at_300_K_by_a_learned_potential_in_10⁻⁶/K": 32.2, "thermal_expansion_along_b_at_300_K_by_a_learned_potential_in_10⁻⁶/K": 32.2, "thermal_expansion_along_c_at_300_K_by_a_learned_potential_in_10⁻⁶/K": 32.2}, "notes_on_the_results": {"notes": ["Thermal expansion, quasi-harmonic to first order, in the learned potential PET-MAD, which learned r²SCAN. The potential itself relaxed the crystal, to 12.12 Å³ per atom, and every value here is for that structure, which DFT didn't relax. The phonons are on a dense mesh, with the crystal pulled and pushed a little. It leaves out electrons, spins, defects, melting and other changes of phase, and any anharmonicity beyond the modes' shift with strain.", "At 300 K the mean linear coefficient is 32.2 × 10⁻⁶/K. The mean coefficient is 15.3 at 100 K, 28.2 at 200 K, 33.8 at 400 K and 34.6 at 500 K. By 700 K its mean length has changed by over 1.7%, beyond which this first-order theory isn't trusted. At face value, and if the crystal stays solid, it gives an average of 34.9 from 300 to 1000 K, which isn't counted as a result. The modes and the stiffness are kept as at 0 K, so a real crystal's coefficient usually rises further when hot.", "At 300 K the coefficient is the mean Grüneisen parameter, 1.59, times the heat capacity, 3.01 J/(K cm³), over three times the bulk modulus, 49.6 GPa by Reuss's bound, all at the volume that zero-point motion gives at 0 K. The first two multiply to the thermal pressure coefficient, by which the pressure rises at fixed volume: 4.80 MPa/K.", "The lowest third of the modes, at 155 cm⁻¹ on average and with 67% of their kinetic energy on Na, have a Grüneisen parameter of 1.19, and add 8.5 × 10⁻⁶/K to the mean coefficient. For the middle third (236 cm⁻¹, 53% on F) those are 1.81 and 12.2, and for the highest (297 cm⁻¹, 63% on F) 1.81 and 11.5.", "Zero-point motion changes the static crystal's volume by +1.80%, and warming to 300 K by a further +1.77%. That takes the bulk modulus from the static crystal's 53.5 GPa to 45.7. The heat capacity at 300 K is 22.4 J/(K·mol of atoms) at constant volume, and 23.5 at constant pressure."]}, "run_times": {"this_calculation": ["The learned potential PET-MAD, relaxation (2 atoms): 11 s on 4 vCPUs (AMD EPYC).", "The learned potential PET-MAD, relaxation, and quasi-harmonic phonons in supercells (2-atom unit cell): 34 s on 4 vCPUs (AMD EPYC).", "Together these used 3.0 vCPU-minutes."]}}